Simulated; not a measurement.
{"formula": "MgCoGe", "space_group": "P4/nmm", "property": "phonon-limited electrical resistivity", "method": {"name": "An attempt at harmonic phonons and their coupling to the electrons by linear response in r²SCAN, without spin–orbit coupling, and then at the Boltzmann equation, whose result our own script scales to the converged plasma energy", "program": "dft", "known_error": "In our tests it gave 0.35 to 1.6 times the measured resistivities of 37 compounds, and typically 0.85 times."}, "notes": ["The DFT code relaxed the crystal again in r²SCAN, where its volume is the same. Linear response gave its harmonic phonons and their coupling to the electrons, on a mesh that stands for a supercell 12 Å wide. The electrons' smearing of 0.4 eV, with which the phonons were calculated, can hide a weak charge-density wave. For the sums over the Fermi surface, the phonons and their coupling were interpolated onto a much denser mesh."], "caution": "Some of these results are doubtful; see the notes after them.", "structure": {"origin_choice": 2, "cell": {"a": 3.858, "c": 6.112}, "sites": [["Mg", "2c", 0.25, 0.25, 0.3182], ["Co", "2a", 0.75, 0.25, 0], ["Ge", "2c", 0.25, 0.25, 0.7757]], "relaxed_in": "r²SCAN", "starting_structure": "a calculated one from the Materials Project"}, "values": {"resistivity_300K_microohm_cm": null}, "ground_state": {"method": "r²SCAN", "program": "dft", "energy_above_hull_meV_per_atom": 0, "magnetic_order": "antiferromagnetic", "kind_of_order_is_decided_in_this_method": false}, "notes_on_the_results": {"notes": ["No value is given. The ground state has moments, which a run in PBEsol didn't keep, and this calculation is of the crystal without them.", "The run's numbers follow all the same. They may be far off.", "By the Boltzmann equation, phonons give a perfect crystal 17.2 μΩ cm at 300 K, as the inverse of its mean conductivity. It is 18.1 in the plane of a and b, and 15.7 along c.", "Carriers, in r²SCAN: a plasma energy of 4.55 eV, 0.39 states per eV per atom at the Fermi level, and a root mean square speed of 0.55 × 10⁶ m/s. The plasma energy is a root mean square over directions. It is 4.41 in the plane of a and b, and 4.82 along c.", "Scattering: λ = 0.30, and λ_tr = 0.31 with each collision counted by how much it turns the current. Half of λ_tr comes from phonons under 16.6 meV. The lifetime, by Drude's formula, is 13.8 fs.", "In μΩ cm, the resistivity is 1207 λ_tr over the square of the plasma energy in eV, times 0.95 for how fully 300 K excites the phonons, and times 1.00 for the rest: the current favours the states that scatter least, and the bands change within kT of the Fermi level. With only the temperature and the phonons' excitation changed, as in Ziman's formula, it rises by 0.366% per K at 300 K, and falls to 2.57 μΩ cm at 77 K, where that formula errs high. Half of the resistivity at 77 K comes from phonons under 13.3 meV.", "The mean free path, weighted by the current, is 8.34 nm. A square wire 8 nm wide along c, the best of three directions at right angles, would have 31.4 μΩ cm, if its walls scatter every electron diffusely. Wires in other directions may differ: in our two tests on cubic metals, they gave up to 7% more in NiAl, and about twice as much in ReO₃.", "By Drude's formula, the resistivity is scaled from the plasma energy on the Fermi surface's mesh to the converged one. The mean free path isn't scaled, and its change with the mesh isn't given. With an eighth of the points on the mesh for the Fermi surface, the resistivity comes out 2% lower, and changes by up to 2% along single directions, and the wire's differs by 1%. The full mesh's density of states is within 3% of the converged one. The phonons' own mesh wasn't refined. At q = (0.5, 0, 0), q = (0.5, 0, 0.5), q = (0.5, 0.5, 0) and q = (0.5, 0.5, 0.5) in the reciprocal axes of the cell that is given, where a distortion would double the primitive cell, the phonons are merely interpolated, so an instability there could be missed.", "The remaining notes are on the crystal's structure and ground state.", "An estimate puts this formula's other structure higher. It rests on a stored DFT result in the DFT code's r²SCAN+rVV10, shifted by a fit to the scale of the DFT code's r²SCAN. Only the shift depends on a structure that a learned potential relaxed.", "The magnetic order is undecided, since the lowest states are too close to rank with confidence. DFT often gives a metal weak moments that the real one lacks, so this one's may not be real."]}, "run_times": {"this_property": ["r²SCAN single point, 2 runs (6 atoms): 4 s (100 k-points) and 8 s (968 k-points) on 4 vCPUs (AMD EPYC).", "r²SCAN relaxation (6 atoms, 392 k-points, 4 steps): 10 s on 4 vCPUs (AMD EPYC).", "r²SCAN DFPT electron–phonon coupling with its ground state, Boltzmann resistivity and Eliashberg equations (6 atoms, 486 k-points, 18-point q-mesh, 9,216-point fine k- and q-mesh): 6.5 min on 60 vCPUs (Intel Xeon).", "Together these used 6.5 vCPU-hours."]}}